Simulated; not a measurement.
{"formula": "BaP2", "space_group": "P2_1/c", "property": "refractive index and optical absorption", "method": {"name": "r²SCAN+rVV10 by independent particles, moved to HSE06's gap, without excitons, local fields, phonons or spin–orbit coupling", "program": "dft", "known_error": "In our tests on 54 crystals with direct gaps over 1.2 eV, it missed the refractive index measured below the gap by 3% on average, while Abbe numbers were about a quarter too high, and absorption near the edge was often only half the measured."}, "notes": ["The onsets share the error of HSE06's gap. In our tests on 150 semiconductors to which it gave 1 to 4 eV, HSE06 missed the measured gap by 0.3 eV on average, and was up to about 1 eV too narrow in ionic ones."], "caution": "The crystal's structure or ground state is in some doubt; see the notes after the results.", "structure": {"cell": {"a": 6.373, "b": 12.168, "c": 7.71, "beta": 126.72}, "sites": [["Ba", "2a", 0, 0, 0], ["Ba", "4e", 0.273, 0.161, 0.6663], ["P", "4e", 0.1765, 0.7054, 0.3478], ["P", "4e", 0.3196, 0.6261, 0.9685], ["P", "4e", 0.432, 0.6077, 0.3047]], "relaxed_in": "r²SCAN+rVV10", "starting_structure": "a calculated one from the Materials Project"}, "values": {"refractive_index_at_long_wavelengths": 3.06, "electronic_permittivity": 9.35, "refractive_index_at_589_nm": 3.65, "refractive_index_at_589_nm_by_polarisation": {"nearly perpendicular to the bc plane": 3.35, "along b": 3.77, "at 5° from c": 3.82}, "birefringence_at_long_wavelengths": 0.434, "birefringence_at_589_nm": 0.476, "abbe_number": null, "onset_of_direct_absorption_at_1_per_μm_eV": 1.51, "onset_above_band_gap_eV": 0.38, "onset_of_direct_absorption_at_10_per_μm_eV": 1.99, "direct_absorption_at_589_nm_per_μm": 16, "efficiency_of_an_ideal_solar_cell_0.5_μm_thick_by_direct_absorption_percent": 25.5}, "ground_state": {"method": "r²SCAN+rVV10", "program": "dft", "energy_above_hull_meV_per_atom": 0, "magnetic_order": "none"}, "notes_on_the_results": {"notes": ["Every transition is moved up by 0.40 eV, which makes the least direct gap 1.12 eV, as in HSE06. That is also its band gap.", "The transition across r²SCAN+rVV10's least direct gap, at Γ, is weak: its Kane energy 2|p|²/m is 0.24 eV, as a mean over polarisations. The first transition at that point whose mean Kane energy is 1 eV or more lies 1.44 eV higher.", "Direct absorption that is under 1 per μm, but can still matter in a thick piece, begins at the least direct gap of 1.12 eV.", "Some polarisation reaches 1 per μm at 1.18 eV, and at 1.68 eV all of them do, a spread of 0.50 eV.", "Up to 8 eV, the mean ε₂, smoothed, has a peak of 11 at 4.1 eV.", "Light of 589 nm lies above the direct gap, so the index there is the real part of a complex one, which we haven't tested and which can change fast with the wavelength. The mean index doesn't rise from 656 nm to 486, where it is 3.65 and 3.53, so it has no Abbe number.", "Sunlight (AM1.5G) offers 43.7 mA/cm² above the band gap of 1.12 eV, of which a film 500 nm thick on a mirror, with no reflection at its front, absorbs 33.7. With only the radiative loss of a perfect absorber with that gap, a film's efficiency would be 25.5%.", "The remaining notes are on the crystal's structure and ground state.", "At its size, the gap in r²SCAN+rVV10 is typically 20 to 40% too narrow, by our tests, and can be under half the real one."]}, "run_times": {"this_property": ["HSE06 single point with band energies (18 atoms, 40 k-points, bands at 2 k-points): 2.8 min on 32 vCPUs (AMD EPYC).", "r²SCAN+rVV10 single point with independent-particle optics, 2 runs (18 atoms, 90 k-points): 29 s (1 k-point for the optics, 58 empty bands) and 8.1 min (116 empty bands) on 16 vCPUs (AMD EPYC).", "Together these used 3.8 vCPU-hours."]}}